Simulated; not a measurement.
{"material": "amorphous Al₆₉Sc₃₁ oxide", "family": "amorphous high-κ oxides", "design": {"base": "Al", "second": "Sc", "second_percent": 31, "third": null, "third_percent": 0, "fourth": null, "fourth_percent": 0, "nitrogen": 0}, "nominal_atomic_percent": {"Al": 27.6, "O": 60.0, "Sc": 12.4}, "method": "One cell of this glass, which learned potentials quenched from the melt and DFT then relaxed. One cell's values scatter about the glass's. Springs kept the hot anions from pairing. So fast a quench leaves more disorder than a real glass has, and the composition may really crystallise or unmix. VASP then calculated the cells in r²SCAN+rVV10 at one k-point, without spin. A cell counts as relaxed if no force is over 0.15 eV/Å. A learned potential proposes how the ions follow a strain or a field, and directions in which it slides are pinned. That can leave one cell's modulus a fifth too high. The moduli are Voigt's averages, an upper bound. Neighbours are counted within 1.32 times the cation's usual distance to its three nearest anions, and their means are over the cations. The mean bond length averages each kind of bond's median. The formation energy is from the elements' crystals and molecules, whose runs had their own cutoff and k-meshes, with no correction. The electrons' responses are plain r²SCAN's. The spectrum is of independent electrons on a finer mesh, with the empty bands raised by HSE06's shift. Tauc's line is fitted where α is 30,000 to 200,000 per cm, and no gap is given where it ends well below the cells' lowest transitions. The index is at 633 nm, from ε∞ in a finite field, with that spectrum's dispersion.", "check_against_measurements": {"summary": "Against measurements on dense films and bulk glasses of oxides and oxynitrides, this method's mean error, and its root-mean-square error in a change, were: density 1% low and 5% (45 cases); Young's modulus 18% low and 21% (29 cases); index 1% high and 3% (34 cases); dielectric constant κ 3% low and 37% (76 cases); Tauc gap 13% low and 23% (31 cases, and 1 with no value). Over amorphous materials of all sorts, they were 1% high and 2% for 50 bond lengths, and 1% high and 13% for 53 coordination numbers. No formation energy or thermal conductivity was compared.", "properties": {"density": {"bar": "met", "least_change_taken_as_resolved": "12%"}, "Young's modulus": {"bar": "missed, with an error in a change of 21% (23% among films), against a bar of 11% and 64% for predicting no change", "least_change_taken_as_resolved": "26%"}, "refractive index": {"bar": "missed, with an error in a change of 4.1% among films, against a bar of 3.5% and 19% for predicting no change", "least_change_taken_as_resolved": "7%"}, "dielectric constant κ": {"bar": "missed, with an error in a change of 37% (45% among films), against a bar of 15% and 90% for predicting no change", "least_change_taken_as_resolved": "57%"}, "Tauc gap": {"bar": "missed, with an error in a change of 23%, against a bar of 9% and 39% for predicting no change", "least_change_taken_as_resolved": "26%"}, "mean bond length": {"bar": "missed, with an error in a change of 2.7% among films, against a bar of 2% and 22% for predicting no change", "least_change_taken_as_resolved": "4%"}, "mean coordination number": {"bar": "missed, with an error in a change of 13% (15% among films), against a bar of 10% and 69% for predicting no change", "least_change_taken_as_resolved": "17%"}}}, "atoms_in_the_cell": {"Al": 28, "O": 60, "Sc": 12}, "density_g_per_cm3": 3.332, "youngs_modulus_gpa": 158.015, "mean_coordination": 5.05, "mean_bond_length_angstrom": 1.921, "formation_energy_ev_per_atom": -3.402, "bulk_modulus_gpa": 116.574, "shear_modulus_gpa": 62.011, "failures": [], "structure_from_the_learned_potential": {"cubic_cell_side_angstrom": 10.379, "positions_angstrom": {"Al": [[0.854, 4.577, 6.964], [7.596, 7.824, 4.291], [10.36, 8.573, 9.175], [9.65, 7.225, 1.693], [5.372, 7.261, 5.904], [9.647, 5.854, 8.952], [5.568, 4.763, 0.593], [1.719, 2.587, 4.631], [4.617, 7.045, 2.919], [5.033, 0.077, 7.307], [2.092, 6.271, 8.975], [4.906, 2.637, 5.326], [5.885, 3.08, 8.029], [8.668, 2.722, 6.48], [4.14, 5.336, 7.425], [1.909, 7.728, 0.855], [4.626, 2.517, 2.692], [0.412, 3.039, 9.742], [0.076, 10.168, 1.438], [6.689, 5.761, 8.838], [5.283, 9.992, 4.519], [9.466, 0.55, 4.327], [2.44, 6.644, 4.977], [2.515, 1.906, 0.783], [10.335, 2.652, 2.023], [4.273, 9.814, 1.941], [7.286, 8.461, 7.859], [7.622, 3.119, 3.8]], "O": [[5.875, 3.076, 3.931], [0.157, 5.972, 2.509], [9.624, 9.757, 5.574], [1.257, 5.431, 5.397], [4.49, 3.564, 6.781], [3.814, 0.757, 0.76], [5.71, 9.282, 0.93], [7.091, 7.817, 6.208], [7.979, 4.734, 4.235], [4.955, 0.747, 3.028], [4.364, 9.516, 8.788], [1.478, 2.856, 6.409], [5.873, 5.859, 7.097], [3.2, 3.214, 1.762], [7.265, 4.958, 0.039], [5.346, 0.982, 5.757], [9.716, 7.001, 10.291], [8.624, 2.921, 2.37], [9.062, 6.921, 5.004], [0.729, 3.772, 0.904], [5.213, 4.561, 9.098], [9.782, 9.877, 10.226], [6.972, 9.527, 4.049], [2.801, 0.527, 7.012], [6.759, 10.152, 8.136], [9.467, 2.134, 10.365], [0.793, 9.417, 7.739], [9.239, 0.161, 2.639], [3.01, 6.322, 3.305], [1.699, 8.116, 9.526], [8.217, 7.855, 2.486], [4.415, 8.78, 3.435], [6.467, 7.491, 9.126], [9.567, 4.23, 6.192], [5.971, 6.871, 4.194], [8.45, 1.931, 4.868], [8.985, 8.425, 8.079], [1.092, 1.219, 1.646], [4.753, 8.983, 6.157], [0.586, 6.496, 7.893], [0.773, 3.505, 3.442], [10.373, 4.265, 8.655], [5.72, 3.176, 1.341], [7.061, 3.411, 6.703], [0.771, 1.111, 4.577], [3.393, 8.442, 1.213], [1.931, 2.18, 9.497], [9.492, 1.578, 7.529], [0.607, 8.5, 1.76], [3.86, 6.291, 5.895], [7.068, 2.33, 9.107], [2.143, 6.015, 0.385], [3.681, 6.891, 8.461], [3.444, 2.633, 4.308], [4.798, 1.656, 8.341], [5.017, 6.248, 1.33], [8.225, 5.744, 8.024], [7.325, 0.787, 0.619], [2.478, 4.724, 7.988], [1.822, 8.103, 5.746]], "Sc": [[0.715, 0.646, 6.592], [9.952, 5.167, 4.233], [7.648, 2.927, 0.557], [2.747, 8.864, 7.532], [1.945, 4.891, 2.072], [7.681, 5.464, 6.102], [2.96, 2.419, 7.78], [8.49, 0.753, 9.125], [4.718, 7.93, 10.03], [7.376, 9.717, 2.051], [5.56, 0.604, 9.982], [10.23, 8.056, 6.323]]}}, "structure_relaxed_by_dft": {"cubic_cell_side_angstrom": 10.396, "positions_angstrom": {"Al": [[0.863, 4.586, 6.98], [7.607, 7.841, 4.299], [10.376, 8.592, 9.193], [9.662, 7.234, 1.696], [5.382, 7.273, 5.911], [9.668, 5.864, 8.965], [5.579, 4.77, 0.597], [1.724, 2.591, 4.644], [4.628, 7.055, 2.922], [5.048, 0.073, 7.313], [2.098, 6.284, 8.992], [4.906, 2.638, 5.328], [5.896, 3.086, 8.042], [8.69, 2.73, 6.486], [4.152, 5.349, 7.437], [1.912, 7.743, 0.858], [4.635, 2.518, 2.692], [0.411, 3.053, 9.769], [0.07, 10.185, 1.449], [6.708, 5.772, 8.848], [5.29, 10.01, 4.519], [9.468, 0.542, 4.342], [2.449, 6.66, 4.988], [2.518, 1.905, 0.788], [10.358, 2.656, 2.055], [4.279, 9.829, 1.938], [7.303, 8.474, 7.865], [7.634, 3.112, 3.804]], "O": [[5.887, 3.066, 3.937], [0.155, 5.984, 2.518], [9.648, 9.759, 5.581], [1.256, 5.456, 5.416], [4.502, 3.571, 6.789], [3.819, 0.757, 0.754], [5.718, 9.299, 0.925], [7.102, 7.83, 6.218], [8.0, 4.724, 4.256], [4.977, 0.743, 3.019], [4.369, 9.536, 8.793], [1.49, 2.867, 6.421], [5.883, 5.872, 7.11], [3.204, 3.215, 1.767], [7.275, 4.962, 0.032], [5.341, 0.981, 5.762], [9.737, 7.013, 10.307], [8.639, 2.91, 2.374], [9.064, 6.927, 5.02], [0.713, 3.774, 0.924], [5.226, 4.568, 9.109], [9.796, 9.896, 10.249], [6.988, 9.545, 4.063], [2.797, 0.529, 7.024], [6.769, 10.163, 8.144], [9.468, 2.142, 10.351], [0.791, 9.429, 7.754], [9.25, 0.167, 2.65], [3.013, 6.337, 3.313], [1.698, 8.129, 9.544], [8.231, 7.876, 2.494], [4.429, 8.792, 3.429], [6.474, 7.505, 9.126], [9.595, 4.238, 6.206], [5.982, 6.887, 4.199], [8.462, 1.932, 4.88], [9.003, 8.434, 8.094], [1.085, 1.224, 1.646], [4.765, 8.998, 6.158], [0.592, 6.509, 7.907], [0.783, 3.52, 3.458], [0.011, 4.279, 8.672], [5.729, 3.18, 1.344], [7.085, 3.421, 6.733], [0.753, 1.128, 4.587], [3.398, 8.463, 1.201], [1.939, 2.204, 9.523], [9.504, 1.579, 7.532], [0.602, 8.513, 1.759], [3.87, 6.307, 5.907], [7.057, 2.312, 9.129], [2.148, 6.027, 0.392], [3.691, 6.901, 8.478], [3.446, 2.626, 4.311], [4.804, 1.656, 8.347], [5.025, 6.256, 1.333], [8.245, 5.759, 8.035], [7.337, 0.788, 0.621], [2.49, 4.74, 7.996], [1.831, 8.118, 5.765]], "Sc": [[0.712, 0.637, 6.602], [9.967, 5.178, 4.252], [7.666, 2.927, 0.555], [2.746, 8.887, 7.542], [1.944, 4.901, 2.074], [7.693, 5.471, 6.115], [2.969, 2.422, 7.797], [8.505, 0.757, 9.134], [4.728, 7.953, 10.036], [7.378, 9.744, 2.057], [5.569, 0.61, 9.993], [10.252, 8.053, 6.337]]}}, "run_times": ["melt and quench on the learned potential PET-MAD-S 1.6 (with VASP's single points, to correct its pressure), 6 runs (100 atoms): 2,741 to 4,890 s each on 4 vCPUs (Intel Xeon).", "r²SCAN+rVV10 relaxation in VASP, 6 runs (100 atoms): 215 to 529 s each on 16 vCPUs (AMD EPYC, Intel Xeon).", "r²SCAN response to a field in VASP, 4 runs (100 atoms): 725 to 1,740 s each on 16 vCPUs (AMD EPYC, Intel Xeon).", "r²SCAN+rVV10 force constants in VASP, 4 runs (100 atoms): 385 to 684 s each on 16 vCPUs (AMD EPYC, Intel Xeon).", "r²SCAN+rVV10 elastic constants in VASP, 6 runs (100 atoms): 694 to 1,247 s each on 16 vCPUs (AMD EPYC, Intel Xeon).", "HSE06 levels in VASP, 4 runs (100 atoms): 116 to 238 s each on 16 vCPUs (AMD EPYC, Intel Xeon).", "r²SCAN optical spectrum in VASP, 4 runs (100 atoms): 505 to 738 s each on 16 vCPUs (AMD EPYC)."]}